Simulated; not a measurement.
{"material": "amorphous SiO₂/largely crystalline HfO₂ with an oxide layer of 75% Ac and 25% Mg", "family": "dipole layers between amorphous silica and largely crystalline hafnia", "design": {"dopant": "Mg", "codopant": "Ac", "share": 75}, "added_cations_1e14_per_cm2": {"Ac": 5.44, "Mg": 1.81}, "method": "Learned potentials made this structure. NEP89 quenched the two films, and PET-MAD relaxed them, and then, with every mass set to 25 u, melted the middle of the stack at 5000 K, held it at 3200 K for 4.5 ps, cooled it to 1400 K in 9 ps and then to 100 K, and relaxed it. r²SCAN at 500 eV (PAW, Γ point, dipole correction) then relaxed it for up to 12 steps, towards 0.12 eV/Å. Atoms tagged 0 stayed where the potentials put them, and those tagged 2 moved as one body. The undoped stacks' and crystalline oxides' values were calculated beforehand in the DFT code, with the same PAW files. A threshold shift is the vacuum step of a blank, which is the same stack with a layer of HfO₂, less this stack's.", "check_against_measurements": "This method missed its check: for six elements, differences between mean shifts were 0.32 V off, where 0.25 was allowed and predicting no change gives 0.44. That supports a large change's direction, and not its size. The other quantities are unchecked. No measured shift was compared for Ac.", "limits": "There is no silicon channel, gate metal or fixed charge, and the layer was put at the interface by hand. The potentials have no explicit long-range electrostatics. PET-MAD's energies favour large dipoles more than r²SCAN's do, so it probably exaggerates differences between layers. The slab's free faces can set its gap. The melt's height is fixed by an assumed volume for each oxide, which the added thickness mostly repeats.", "note": "This is one small glass. Its step scatters from glass to glass by 0.6 to 1.2 V, depending on the layer, so only the mean of many is a prediction. A state's shares are as the DFT code divides it among the atoms, and another division would give other shares.", "zero_of_the_shifts": "The blank only adds HfO₂ to HfO₂, which should shift nothing, yet its vacuum step lies 0.26 ± 0.05 V from that of the stack with no layer, for an unknown cause. So the zero of these shifts is unsure by about that much, and those from the blank were mostly more negative than the measured ones.", "threshold_shift_of_all_cells_V": {"mean": -0.437, "standard_error": 0.076, "cells": 127, "mean_from_the_stack_with_no_layer": -0.168}, "r2SCAN": {"vacuum_step_hafnia_less_silica_eV": -2.765, "slab_gap_eV": 2.833, "highest_filled_state_shares": {"Si": 0.04, "O": 0.95, "Hf": 0.0, "Ac": 0.0, "Mg": 0.01}, "lowest_empty_state_shares": {"Si": 0.0, "O": 0.4, "Hf": 0.6, "Ac": 0.0, "Mg": 0.0}, "threshold_shift_V": 1.138, "largest_force_left_eV_per_angstrom": 0.084, "dopants": {"Ac": {"effective_coordination_number": 5.7, "oxygen_bond_angstrom": 2.538, "share_of_its_oxygens_on_Si": 0.72, "share_of_its_oxygens_on_Hf": 0.36}, "Mg": {"effective_coordination_number": 3.56, "oxygen_bond_angstrom": 1.955, "share_of_its_oxygens_on_Si": 1.0, "share_of_its_oxygens_on_Hf": 0.0}}, "Si_O_Si_bridges": 39, "oxygens_on_one_Si": 18, "O_O_bonds": 0}, "structure_from_the_learned_potentials": {"cell_angstrom": [10.5, 10.5, 30.0], "elements": "Si Si O O Si O O Si O Si Si Si O O O O Si Si O O O O Si O O O O O Si O Si O O O O O Si O Si O Si O O O O O O O O O Si O Si Si Si Si O Si O O O O O Si Si O O O O O O Si O O O O O O Hf O O O O O Hf O O Hf O Hf O O Hf O O O Hf Hf O Hf Hf O O Hf O O O O Hf Hf O Hf Hf Hf O O O O Hf O O O O O O O Hf O Hf Hf O O Hf O O O O Hf Hf Hf O Hf O O Ac Ac O Ac O Mg O Ac Ac O Mg O O O O Ac O O O", "tags": "1001111011100101110100101010010110101001110001111110100011100001001110101122122121122222211111211212222112122221212111122211111121222121212111221111111111111111111", "positions_angstrom": [[5.506, 4.289, 15.685], [10.06, 7.42, 6.591], [2.42, 7.739, 7.729], [3.74, 7.817, 9.964], [10.009, 0.938, 13.004], [0.524, 3.386, 9.749], [4.124, 4.292, 10.316], [6.4, 3.985, 7.137], [6.224, 6.53, 10.766], [3.076, 1.475, 12.044], [7.966, 9.532, 13.981], [7.18, 6.887, 6.284], [9.618, 8.591, 7.642], [8.766, 8.371, 14.731], [2.889, 2.609, 8.653], [0.888, 9.274, 10.147], [9.686, 3.121, 10.609], [7.136, 1.808, 9.885], [6.654, 5.325, 6.194], [8.669, 2.281, 9.646], [2.307, 5.9, 5.933], [6.117, 7.909, 5.554], [5.101, 3.411, 11.308], [0.992, 3.598, 7.127], [4.512, 1.916, 11.405], [8.722, 7.001, 5.725], [10.324, 10.013, 12.304], [6.251, 1.048, 8.701], [8.091, 9.01, 8.007], [2.627, 2.732, 12.962], [3.432, 8.661, 8.579], [2.085, 0.988, 10.846], [3.309, 0.259, 13.089], [0.709, 1.144, 8.574], [6.503, 3.203, 10.512], [4.889, 4.062, 7.706], [9.985, 5.794, 12.011], [2.571, 5.163, 8.408], [4.986, 8.916, 6.179], [10.001, 7.359, 11.453], [1.574, 0.127, 9.554], [1.734, 8.175, 12.578], [0.806, 8.001, 5.686], [0.138, 6.085, 7.351], [6.625, 2.439, 6.556], [7.651, 9.013, 12.424], [7.188, 0.754, 11.12], [4.408, 3.159, 15.374], [9.807, 2.203, 11.964], [9.069, 4.687, 10.981], [5.042, 7.641, 10.945], [2.778, 10.134, 8.572], [0.529, 8.663, 11.647], [1.266, 2.675, 8.462], [3.678, 4.028, 8.773], [6.469, 0.862, 7.076], [5.662, 9.141, 10.818], [5.46, 9.457, 15.925], [8.605, 0.56, 13.856], [7.447, 4.266, 8.336], [7.717, 10.283, 7.02], [4.834, 8.659, 7.785], [3.55, 8.438, 5.492], [7.176, 9.647, 10.982], [1.484, 5.181, 7.182], [7.299, 7.582, 7.77], [0.909, 5.134, 12.046], [8.005, 9.305, 9.617], [0.449, 1.452, 14.197], [5.354, 0.035, 6.151], [4.531, 7.401, 12.491], [2.321, 7.546, 6.114], [2.305, 2.818, 18.766], [4.915, 5.714, 15.01], [3.543, 4.432, 24.457], [5.988, 7.927, 24.504], [7.12, 2.779, 19.025], [6.308, 6.175, 22.692], [7.425, 0.927, 22.972], [7.716, 6.151, 18.72], [3.587, 6.172, 22.496], [1.261, 7.964, 17.117], [2.542, 9.776, 18.766], [8.842, 9.674, 22.496], [7.425, 4.426, 22.978], [8.796, 7.927, 24.453], [3.542, 0.928, 24.448], [2.176, 7.924, 22.974], [5.983, 0.922, 24.497], [0.862, 4.438, 18.792], [5.127, 6.553, 19.252], [1.024, 1.174, 16.815], [8.926, 9.524, 20.4], [2.396, 5.946, 18.742], [8.789, 0.929, 24.449], [7.049, 4.238, 15.177], [3.555, 6.004, 20.392], [10.09, 6.174, 24.081], [10.206, 7.895, 20.689], [2.176, 4.426, 22.978], [4.841, 9.673, 24.076], [6.307, 2.677, 22.69], [1.062, 9.675, 22.694], [6.558, 0.735, 18.455], [10.147, 2.22, 19.092], [5.987, 4.422, 24.508], [4.023, 9.038, 15.246], [8.835, 2.68, 22.496], [4.839, 6.173, 24.084], [2.173, 0.927, 22.977], [3.586, 2.683, 22.498], [9.069, 6.206, 20.339], [7.428, 7.924, 22.978], [3.518, 2.694, 20.381], [1.057, 6.174, 22.687], [0.027, 9.886, 19.233], [5.257, 0.213, 16.94], [10.394, 6.367, 18.748], [8.7, 2.782, 20.354], [8.794, 4.432, 24.454], [3.589, 9.672, 22.492], [1.056, 2.675, 22.687], [2.341, 0.98, 20.826], [7.629, 7.883, 20.753], [2.668, 7.929, 20.671], [7.805, 1.175, 17.074], [1.221, 0.975, 18.7], [7.805, 9.551, 18.697], [10.088, 9.674, 24.083], [6.319, 4.66, 19.066], [0.738, 7.923, 24.504], [0.732, 0.927, 24.506], [4.838, 2.675, 24.083], [2.308, 4.428, 20.874], [0.736, 4.423, 24.504], [7.601, 4.548, 20.838], [3.545, 7.926, 24.446], [3.739, 9.924, 20.325], [10.087, 2.676, 24.081], [1.114, 8.069, 19.091], [4.801, 4.269, 20.314], [6.586, 7.912, 18.774], [6.312, 9.674, 22.684], [8.835, 6.177, 22.496], [2.836, 1.429, 15.185], [2.922, 5.229, 13.088], [6.505, 9.712, 14.71], [6.765, 6.142, 13.444], [5.339, 4.321, 12.586], [7.335, 5.175, 9.914], [10.062, 4.407, 20.356], [3.504, 6.903, 16.639], [9.364, 2.342, 15.977], [0.098, 4.282, 16.99], [3.406, 8.855, 13.278], [5.394, 9.295, 19.54], [1.952, 6.129, 15.066], [5.913, 8.158, 16.854], [7.95, 0.87, 20.746], [10.283, 6.64, 15.756], [5.439, 4.596, 17.306], [9.186, 5.755, 13.425], [4.783, 1.251, 19.78]]}, "structure_after_r2SCAN": {"cell_angstrom": [10.5, 10.5, 30.0], "elements": "Si Si O O Si O O Si O Si Si Si O O O O Si Si O O O O Si O O O O O Si O Si O O O O O Si O Si O Si O O O O O O O O O Si O Si Si Si Si O Si O O O O O Si Si O O O O O O Si O O O O O O Hf O O O O O Hf O O Hf O Hf O O Hf O O O Hf Hf O Hf Hf O O Hf O O O O Hf Hf O Hf Hf Hf O O O O Hf O O O O O O O Hf O Hf Hf O O Hf O O O O Hf Hf Hf O Hf O O Ac Ac O Ac O Mg O Ac Ac O Mg O O O O Ac O O O", "tags": "1001111011100101110100101010010110101001110001111110100011100001001110101122122121122222211111211212222112122221212111122211111121222121212111221111111111111111111", "positions_angstrom": [[5.239, 4.474, 15.566], [10.06, 7.42, 6.591], [2.42, 7.739, 7.729], [3.668, 7.794, 9.944], [9.84, 0.927, 12.884], [0.502, 3.393, 9.73], [4.131, 4.33, 10.297], [6.4, 3.985, 7.137], [6.171, 6.604, 10.751], [3.014, 1.523, 11.973], [7.657, 9.646, 13.883], [7.18, 6.887, 6.284], [9.618, 8.591, 7.642], [8.31, 8.423, 14.68], [2.889, 2.609, 8.653], [0.827, 9.265, 10.075], [9.63, 3.152, 10.541], [7.121, 1.846, 9.859], [6.654, 5.325, 6.194], [8.648, 2.282, 9.567], [2.307, 5.9, 5.933], [6.117, 7.909, 5.554], [5.082, 3.427, 11.295], [0.992, 3.598, 7.127], [4.46, 1.945, 11.339], [8.722, 7.001, 5.725], [10.101, 10.009, 12.157], [6.251, 1.048, 8.701], [8.091, 9.01, 8.007], [2.512, 2.782, 12.843], [3.432, 8.661, 8.579], [2.025, 0.983, 10.807], [3.237, 0.331, 13.026], [0.709, 1.144, 8.574], [6.487, 3.226, 10.498], [4.889, 4.062, 7.706], [9.906, 5.807, 11.921], [2.571, 5.163, 8.408], [4.986, 8.916, 6.179], [9.875, 7.368, 11.349], [1.549, 0.112, 9.526], [1.56, 8.248, 12.542], [0.806, 8.001, 5.686], [0.138, 6.085, 7.351], [6.625, 2.439, 6.556], [7.43, 9.037, 12.356], [7.15, 0.79, 11.092], [4.137, 3.355, 15.25], [9.665, 2.248, 11.906], [9.0, 4.71, 10.901], [4.981, 7.708, 10.903], [2.778, 10.134, 8.572], [0.386, 8.68, 11.553], [1.266, 2.675, 8.462], [3.678, 4.028, 8.773], [6.469, 0.862, 7.076], [5.56, 9.213, 10.648], [5.146, 9.728, 15.763], [8.411, 0.605, 13.734], [7.447, 4.266, 8.336], [7.717, 10.283, 7.02], [4.834, 8.659, 7.785], [3.55, 8.438, 5.492], [7.069, 9.696, 10.896], [1.484, 5.181, 7.182], [7.299, 7.582, 7.77], [0.831, 5.171, 11.942], [7.982, 9.318, 9.604], [0.287, 1.414, 14.064], [5.354, 0.035, 6.151], [4.466, 7.536, 12.447], [2.321, 7.546, 6.114], [1.84, 3.257, 18.599], [4.748, 5.908, 14.86], [3.022, 4.902, 24.283], [5.467, 8.396, 24.331], [6.662, 3.228, 18.87], [5.787, 6.644, 22.519], [6.904, 1.396, 22.799], [7.237, 6.594, 18.608], [3.066, 6.641, 22.323], [0.984, 8.325, 16.96], [2.046, 10.273, 18.588], [8.321, 10.144, 22.322], [6.904, 4.895, 22.805], [8.275, 8.396, 24.28], [3.021, 1.397, 24.274], [1.656, 8.393, 22.801], [5.462, 1.392, 24.324], [0.367, 4.826, 18.652], [4.63, 6.943, 19.048], [0.561, 1.671, 16.662], [8.442, 9.996, 20.216], [1.958, 6.252, 18.556], [8.269, 1.398, 24.275], [6.819, 4.346, 15.186], [3.042, 6.432, 20.191], [9.569, 6.644, 23.908], [9.704, 8.379, 20.514], [1.656, 4.895, 22.805], [4.32, 10.142, 23.902], [5.786, 3.146, 22.517], [0.541, 10.145, 22.521], [6.171, 1.233, 18.19], [9.724, 2.68, 19.065], [5.466, 4.891, 24.334], [3.71, 9.258, 15.154], [8.314, 3.149, 22.323], [4.318, 6.643, 23.91], [1.652, 1.396, 22.803], [3.065, 3.152, 22.324], [8.608, 6.677, 20.164], [6.907, 8.394, 22.804], [3.032, 3.127, 20.19], [0.536, 6.644, 22.514], [-0.497, 10.318, 18.983], [4.925, 0.535, 16.724], [9.962, 6.809, 18.599], [8.207, 3.242, 20.196], [8.273, 4.902, 24.28], [3.068, 10.142, 22.318], [0.535, 3.145, 22.513], [1.827, 1.456, 20.686], [7.147, 8.358, 20.614], [2.133, 8.364, 20.478], [7.477, 1.641, 16.911], [0.715, 1.434, 18.511], [7.275, 10.023, 18.564], [9.568, 10.143, 23.91], [5.84, 5.1, 18.935], [0.217, 8.392, 24.33], [0.212, 1.396, 24.332], [4.318, 3.144, 23.909], [1.794, 4.866, 20.727], [0.216, 4.892, 24.331], [7.092, 5.002, 20.701], [3.025, 8.395, 24.273], [3.225, 10.387, 20.14], [9.566, 3.145, 23.907], [0.646, 8.546, 18.86], [4.298, 4.705, 20.167], [6.099, 8.341, 18.678], [5.792, 10.143, 22.511], [8.315, 6.646, 22.322], [2.576, 1.522, 15.087], [2.853, 5.259, 13.027], [6.197, 9.975, 14.554], [6.67, 6.306, 13.36], [5.312, 4.34, 12.567], [7.27, 5.237, 9.88], [9.546, 4.882, 20.218], [3.264, 7.092, 16.506], [8.977, 2.746, 15.577], [-0.419, 4.643, 16.885], [3.242, 8.941, 13.175], [4.839, 9.601, 19.493], [1.751, 6.203, 14.996], [5.606, 8.484, 16.738], [7.471, 1.335, 20.614], [10.069, 6.876, 15.581], [5.047, 4.877, 17.169], [9.111, 5.778, 13.347], [4.269, 1.664, 19.575]]}, "run_times": ["melt and quench of 2 cells with the learned potential PET-MAD, 64 runs (163 atoms): 2,132 to 4,833 s each on 4 vCPUs (AMD EPYC, Intel Xeon).", "r²SCAN relaxation, 127 runs (163 atoms): 269 to 2,180 s each on 16 vCPUs (AMD EPYC, Intel Xeon).", "HSE06 single point, 4 runs (163 atoms): 701 to 1,604 s each on 16 vCPUs (AMD EPYC, Intel Xeon)."]}